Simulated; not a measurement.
{"fragment": "H2O2", "formula": "H2O2", "covered_by": "O*, 12 in the cell, or 11.9 a nm²", "face": "Rh(111)", "about": "Part of a network of reactions for the thermal atomic layer deposition of Rh on itself. The slab was cut from the crystal at rev-vdW-DF2's lattice (a = 3.811 Å), and is 6.6 Å thick, with its lowest 50% of atoms held. In rev-vdW-DF2's tests of this slab with Cl, CO and an adatom, a finer k-mesh than the energies' moved an energy of adsorption by up to 0.01 eV (0.6%), a wider cell (where the site was the same) by 0.04 eV (2.1%), and more held layers by 0.06 eV (3.0%), where the percentages are of those energies' mean size. The clean slab has no moment in rev-vdW-DF2, but r²SCAN+rVV10 has a magnetic state that is 3 meV an atom lower, which isn't used.", "method": "Plane-wave PAW DFT in our DFT code. rev-vdW-DF2 made the structures and vibrations, from starts that learned potentials proposed, and r²SCAN+rVV10, optB88-vdW and RPBE are single points on those structures. optB88-vdW is close kin to rev-vdW-DF2, so their agreement shows little. RPBE has no dispersion, so it binds large fragments too weakly, to the slab and to each other. A star marks what is adsorbed. Energies are electronic, with no zero-point energy unless they say so. PET-MAD ran with D3 dispersion. The slab is Rh64, with its lowest 32 atoms held, in a cell of 1.01 nm² by 22.5 Å, with a dipole correction. Its k-mesh is 2×2 shifted for structures and 3×3 shifted for energies, which are extrapolated from a Gaussian smearing of 0.2 eV. Each energy had a search for lower electronic states. rev-vdW-DF2's also tested for a magnet, and the other methods have spin only where it found one. In a bond or a structure the slab's atoms are marked (s) and the layer's (l), and z is from the slab's highest atom under the layer alone. Atoms count as bonded within 1.22 times the sum of their covalent radii plus 0.1 Å, and hollows of different stacking aren't told apart. Wavenumbers are with the slab held still, so by the reduced mass the stretch of a bond to one of its atoms is too low, by up to about half where that atom is much the lighter. The layer is held still too, so the stretch of a heavy atom's bond to one of its light atoms can be several times too low. The layer's copies are spectators, and whatever the equation names is added to them. Every structure has that same count, which stay whole on the slab but are arranged anew, and its energy is taken against the layer alone, as its own search arranged it, which needn't be the lowest way. What is added can squeeze the spectators into the rest of a small cell, which can cost more than on a wide face at this coverage. Only a metal atom that is added, bare or in a complex, may bond to spectators, and not if one of its ligands is their like. Any other bond to one counts as another species, and so as another step. Whether such a layer would form, or last at a process's temperature, isn't tested here.", "the_layer_alone_in_rev-vdW-DF2": {"copies_by_their_bonds": {"O to 3 Rh": 12}}, "known_errors": ["Against 9 binding energies of H, O and small molecules on Ru, Rh and Ir, derived from measurements, the mean absolute error was 0.33 eV (29% of the mean size) in rev-vdW-DF2, 0.49 (43%) in r²SCAN+rVV10, 0.33 (29%) in optB88-vdW and 0.29 (25%) in RPBE. In rev-vdW-DF2, all of them were too strong. RPBE's error is mostly that of NH₃ and two alkanes, which it binds too weakly or not at all. In rev-vdW-DF2, 7 differences between them of over 0.2 eV (0.61 on average) were 25% off, and 100% had the right sign. So rev-vdW-DF2 missed our pass mark (0.2 eV and 25%, with differences under 50% off and 85% right in sign). Trends between faces are barely tested. No measured case had a halogen, a precursor or a large ligand, or was on Mo or a compound.", "That check is of clean faces. Among spectators only two values were checked, water's binding among O on Ru and CO's barrier to burning among O on Rh (with 0.44 of a layer, against the measured 0.5), and the mean absolute error was 0.18 eV (20% of the mean size) in rev-vdW-DF2, 0.33 (37%) in r²SCAN+rVV10, 0.18 (21%) in optB88-vdW and 0.27 (30%) in RPBE. These are too few for a pass.", "A lower arrangement may exist. A fragment that is no step's reactant has seldom had such a start.", "Of 161 random states and tops on covered faces, a search twice as long from another seed found one lower by over 0.1 eV for 29 (18%), by 1.12 eV at most, and only a higher one for 25. It found one for 1 of the 2 that had none.", "In 14 random cases with no spin in the narrower cells, VASP's r²SCAN+rVV10 gave the saddles' heights over their two ends within 0.008 eV of this program's on average (1.0% of their mean size), and 0.04 eV at worst."], "search": "The learned potential PET-MAD relaxed 72 starts, and then 32 changes to the lowest. Another learned potential relaxed the lowest again. DFT relaxed 6 of the proposed structures. The given state is from one that was taken from the path of a step.", "reaction": "H2O2(g) → H2O2*", "its_energy_eV": {"covered": {"rev-vdW-DF2": -0.65, "r²SCAN+rVV10": -0.9, "optB88-vdW": -0.74, "RPBE": -0.04, "range": "0.86 eV, 148% of their mean size (0.25 eV without RPBE)", "signs": "agree"}, "clean": {"rev-vdW-DF2": -0.63, "r²SCAN+rVV10": -0.79, "optB88-vdW": -0.66, "RPBE": -0.07}}, "rise_from_the_clean_face_eV": {"rev-vdW-DF2": -0.02, "r²SCAN+rVV10": -0.11, "optB88-vdW": -0.09, "RPBE": 0.03, "range": "0.14 eV, of values near zero (0.09 eV without RPBE)", "signs": "too near zero to tell"}, "in_rev-vdW-DF2": {"bonded": "O to 1 Rh", "bonded_on_the_clean_face": "O to 1 Rh", "bonds_to_the_slab_Å": {"O3–Rh(s)": [2.23]}, "own_bonds_Å": {"O1–H2": 0.99, "O1–O3": 1.47, "O3–H4": 0.99}, "bader_charge_e": 0.13, "bader_charges_e": {"O1": -0.51, "H2": 0.6, "O3": -0.56, "H4": 0.6}, "work_function_eV": {"the_layer_alone": 6.73, "with_it": 6.3}, "wavenumbers_cm-1": "54 72 117 175 278 441 529 805 1226 1488 3346 3504", "to_the_nearest_spectators_Å": ["H2–O(l) 1.86", "H4–O(l) 2.38", "O3–O(l) 3.01"], "structure_Å": "O1 0.00 0.00 2.85; H2 -0.51 0.79 2.54; O3 1.24 0.18 2.07; H4 1.68 -0.67 2.31; Rh(s) 1.14 0.16 -0.16; O(l) -1.36 1.69 1.15; O(l) 1.16 -2.71 1.20; O(l) 3.66 1.71 1.15"}, "doubts": ["Some of these results are doubtful; see the notes after them."], "notes_on_the_results": {"doubts": ["In rev-vdW-DF2 1 of 3 starts of H2O2* on the clean face didn't stay as they were. The lowest of those became 2 OH*, 2.79 eV below the given state, which may be short-lived."]}, "run_times": ["a search for a fragment's layers with the learned potential PET-MAD (84 atoms): 712 s on 16 vCPUs (AMD EPYC).", "anneals by molecular dynamics, and relaxations with a learned potential, and not DFT (76 atoms): 110 s on one shared H100.", "relaxations with a learned potential, and not DFT, 2 runs (76 to 80 atoms): 1 to 2 s each on one shared H100.", "rev-vdW-DF2 relaxation of a slab in our DFT code, 11 runs (76 to 80 atoms): 27 to 149 s each on 16 vCPUs (AMD EPYC, Intel Xeon).", "rev-vdW-DF2 single point on a slab in our DFT code, with a search for lower electronic states, 3 runs (76 to 80 atoms): 16 to 589 s each on 16 vCPUs (AMD EPYC, Intel Xeon).", "a search for a fragment's poses with the learned potential PET-MAD (68 atoms): 229 s on 16 vCPUs (AMD EPYC).", "a search for a fragment's poses among spectators with the learned potential PET-MAD (80 atoms): 244 s on 16 vCPUs (Intel Xeon).", "r²SCAN+rVV10 single point on a slab in our DFT code, with a search for lower electronic states, 2 runs (76 to 80 atoms): 114 to 131 s each on 16 vCPUs (AMD EPYC).", "optB88-vdW single point on a slab in our DFT code, with a search for lower electronic states, 2 runs (76 to 80 atoms): 37 to 152 s each on 16 vCPUs (AMD EPYC, Intel Xeon).", "RPBE single point on a slab in our DFT code, with a search for lower electronic states, 2 runs (76 to 80 atoms): 30 to 60 s each on 16 vCPUs (AMD EPYC, Intel Xeon).", "rev-vdW-DF2 force constants of an adsorbate by finite differences in our DFT code (80 atoms): 296 s on 16 vCPUs (AMD EPYC)."]}